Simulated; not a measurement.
{"formula": "BaMgAgAl", "space_group": "R3m", "property": "optical response and colour of a metal", "method": {"name": "r²SCAN", "program": "dft", "known_error": "In our tests on 21 metals, its reflectance near 633 nm missed the measured one by 4 percentage points in the median, but by 19 to 28 in copper, TiN and AuAl₂, and in an earlier test by 38 in VN."}, "notes": ["The spectrum is that of independent particles, without local fields or spin–orbit coupling. The free electrons' damping isn't calculated, but taken as 0.1 eV. The transitions between bands are smeared by 0.1 eV, and their lifetimes, which would smooth peaks and dips, are left out.", "A reflectance is a flat surface's at normal incidence, and the colour is that of its mirror reflection in daylight. They and ε are means over polarisations. The film is free-standing and has that mean ε, and the sunlight is AM1.5G. The sphere is far smaller than the wavelength, and a value for a range is a mean over photon energy. The dip is the lowest clear local minimum from 390 to 750 nm, and its place is only rough.", "r²SCAN puts the filled d bands of Ag too high, so any transitions from them begin too low, in a true metal by some tenths of an eV.", "The lowest plasmon is taken as the first energy at which ε₁ rises through zero with an ε₂ under 2, or under 5 if that zero is sharp. The strongest peak of energy loss can lie far higher. Over 8 eV ε₁ often grazes zero, so the plasmon can be many eV wide, and another zero could have counted. Its energy hasn't been tested against measurement."], "values": {"unscreened_plasma_energy_of_free_electrons_eV": 3.45, "least_unscreened_plasma_energy_over_polarisations_eV": 2.39, "polarisation_of_plasmon_and_onset": "across c", "lowest_plasmon_eV": 8.76, "interband_onset_eV": null, "reflectance_percent": {"450 nm": 42, "550 nm": 42, "633 nm": 58, "650 nm": 58}, "permittivity_at_633_nm": {"ε1": -6.1, "ε2": 9.3}, "dip_in_reflectance": {"wavelength_nm": 480, "reflectance_percent": 38}, "interband_ε2": {"0.5 eV": 39, "0.75 eV": 51, "1 eV": 33, "1.25 eV": 20, "1.5 eV": 15, "2 eV": 8.5, "3 eV": 10, "5 eV": 3.1}, "plasmonic_quality_−ε1/ε2_at_633_nm": 0.65, "colour_CIELAB": {"L*": 74, "a*": 13, "b*": 5, "C*": 14}, "sunlight_absorbed_by_an_opaque_piece_percent": 43, "daylight_through_a_10_nm_film_percent": 49, "width_of_hyperbolic_range_eV": 0.0, "absorption_of_a_small_sphere_in_water_um2_per_um3": {"400 to 700 nm": 23, "700 to 1350 nm": 7.2}, "mean_interband_ε2_from_800_to_2500_nm": 32}, "structure": {"cell": {"a": 4.764, "c": 18.041}, "sites": [["Ba", "3a", 0, 0, 0], ["Mg", "3a", 0, 0, 0.4944], ["Ag", "3a", 0, 0, 0.8161], ["Al", "3a", 0, 0, 0.1958]], "relaxed_in": "r²SCAN", "starting_structure": "a calculated one from the Alexandria database"}, "ground_state": {"method": "r²SCAN", "program": "dft", "energy_above_hull_meV_per_atom": 71, "magnetic_order": "none"}, "notes_on_the_results": {"notes": ["The free electrons' plasma energy is 3.45 eV (3.9 across c and 2.4 along c). The plasmon is given for light polarised across c, where the crystal conducts best. With the transitions between bands, the lowest plasmon lies at 8.76 eV, where that polarisation's ε₁ rises through zero and ε₂, with the free electrons' part, is 0.73.", "Up to 8 eV, the mean ε₂ of the transitions between bands has local peaks of 51 at 0.8 eV and 11 at 2.9 eV. For light polarised across c, the ε₂ of the transitions between bands is already over 1 at 0.3 eV, the lowest energy that is looked at, so no onset is given. A clear window, in which it stays under 1 just above the plasmon, is looked for only where the plasmon lies under 5 eV.", "At 633 nm, by axis, ε is −10 + 9.6i across c and 2.0 + 8.8i along c. Depending on the polarisation, it reflects 69% across c and 36% along c, a contrast of 33 points.", "Between 0.5 and 5 eV, a small sphere of it in water absorbs with its most prominent peak at 2.21 eV, where its cross-section for each volume is 34 μm² per μm³ and ε is −4.0 + 5.7i for the polarisation that absorbs most. By 5 eV that cross-section has risen further, to 138. The sphere's plasmon needs ε₁ near −3.5 and a small ε₂.", "From 1.50 eV to 3.73 eV, ε₁ is negative for one polarisation and positive for another, and that is the widest of several such stretches. But to count as hyperbolic it has to be larger in size than ε₂ in both, and no such range is 0.05 eV wide. Within that stretch it comes nearest at 2.95 eV, where ε is −4.9 + 11i across c and 4.7 + 11i along c."]}, "run_times": {"this_property": ["r²SCAN single point with independent-particle optics (4 atoms, 675 k-points, 60 bands, k·p interpolation between the k-points): 59 s on 4 vCPUs (AMD EPYC)."]}}